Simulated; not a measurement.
{"material": "amorphous As₁₀Se₇₆S₁₄", "nominal_atomic_percent": {"As": 10.0, "S": 14.0, "Se": 76.0}, "how_its_cells_were_made": "A learned potential (a NEP) cooled 6 melts of about 100 atoms (starting temperature 1200 K) at 0.7 K/ps, under 0.3 GPa, and another, PET-MAD, annealed them. VASP, in r²SCAN+rVV10 without spin, then relaxed each glass's atoms and volume at 0 K. The melts were cooled under a load, which was chosen to bring six trial glasses near their measured densities. So fast a quench leaves more disorder than a real glass has, and the composition may really crystallise or unmix.", "cell": "Number 2 of 6. One cell's values scatter about the glass's.", "atoms_in_the_cell": {"As": 10, "S": 14, "Se": 76}, "structure": {"method": "A learned potential's quench, last relaxed in r²SCAN+rVV10 by our DFT code.", "cubic_cell_side_angstrom": 14.444, "positions_angstrom": {"As": [[0.35, 9.26, 2.58], [2.89, 7.44, 9.45], [3.8, 4.6, 8.2], [5.05, 5.77, 11.79], [10.33, 0.61, 1.33], [0.93, 11.03, 13.74], [10.08, 4.12, 8.19], [1.95, 3.19, 0.44], [13.48, 6.85, 6.52], [14.25, 1.28, 7.17]], "S": [[3.87, 3.87, 11.31], [2.3, 14.2, 14.26], [7.4, 0.21, 6.02], [11.68, 12.17, 7.41], [10.68, 1.93, 8.44], [10.27, 9.23, 0.49], [2.42, 0.93, 4.71], [4.89, 6.54, 8.8], [12.34, 11.63, 2.11], [10.75, 1.25, 6.48], [1.81, 5.57, 8.74], [0.04, 4.6, 11.34], [1.81, 1.97, 8.0], [3.16, 3.58, 2.32]], "Se": [[7.36, 0.77, 3.85], [1.44, 1.34, 10.12], [13.11, 10.26, 13.7], [7.36, 3.98, 5.13], [13.73, 3.17, 5.77], [7.62, 12.62, 8.91], [11.44, 12.71, 3.82], [4.49, 9.99, 12.64], [11.62, 8.87, 4.35], [0.42, 0.12, 5.09], [3.49, 12.63, 0.72], [12.8, 8.2, 9.58], [0.12, 1.82, 1.37], [6.94, 11.3, 7.03], [0.91, 6.65, 5.0], [3.08, 7.09, 11.88], [7.57, 1.34, 13.72], [10.92, 7.89, 10.9], [5.27, 2.95, 5.66], [11.5, 13.18, 9.34], [8.11, 8.13, 8.69], [11.08, 4.47, 10.42], [2.73, 9.35, 2.19], [4.28, 14.35, 8.83], [5.21, 6.93, 1.05], [4.89, 5.08, 14.12], [8.11, 8.67, 3.1], [2.41, 8.05, 6.15], [9.44, 13.91, 6.37], [13.37, 12.0, 10.27], [6.85, 10.06, 1.57], [11.71, 6.6, 4.91], [3.75, 4.7, 5.78], [6.63, 2.72, 1.53], [11.05, 2.83, 0.66], [0.53, 12.51, 8.6], [8.57, 6.07, 0.19], [10.56, 10.23, 7.74], [3.29, 12.89, 7.22], [6.54, 7.52, 4.35], [11.87, 0.51, 3.19], [10.22, 10.16, 11.37], [8.33, 5.88, 12.3], [7.75, 4.46, 8.76], [11.54, 13.7, 14.12], [3.37, 10.65, 10.67], [8.02, 12.05, 1.61], [9.34, 3.8, 11.82], [3.25, 7.04, 2.39], [0.76, 13.24, 12.85], [5.45, 1.09, 12.83], [13.94, 2.55, 10.65], [4.54, 1.84, 2.08], [12.86, 3.25, 2.11], [5.42, 2.36, 10.86], [6.39, 13.38, 2.8], [0.96, 5.38, 0.29], [1.1, 10.17, 11.29], [13.23, 4.68, 7.54], [3.83, 13.67, 5.1], [0.21, 7.87, 11.0], [6.18, 9.36, 8.07], [7.85, 6.24, 7.2], [6.66, 5.29, 3.31], [8.92, 9.69, 13.27], [1.77, 10.26, 5.6], [5.62, 12.84, 10.05], [5.17, 12.03, 13.6], [13.6, 4.78, 13.35], [14.33, 10.98, 6.81], [8.62, 14.33, 11.84], [13.93, 8.37, 0.39], [9.8, 9.82, 5.56], [10.82, 0.48, 12.25], [0.14, 11.64, 2.23], [10.69, 7.02, 0.46]]}}, "density": {"method": "The volume that VASP's r²SCAN+rVV10 gave after the learned potential's quench.", "known_error": "It was about 4% under the measured density in 32 chalcogenide glasses and films.", "g_per_cm3": 3.97}, "thermal_conductivity": {"method": "Calculated by the harmonic theory of Allen and Feldman, in r²SCAN+rVV10 without spin, by our plane-wave PAW DFT code. That relaxed the cell's atoms again at its volume, to 0.003 eV/Å, and found its force constants by perturbation theory, at 300 eV and Γ. They were interpolated to 4×4×4 wavevectors. The long-ranged forces of the Born charges are left out in this cell, where the filled and empty levels at that k-point, which may be a defect's, lie within 0.5 eV, and the levels there are smeared by 0.05 eV. A mode's diffusivity sums its couplings to the others by the heat flux, and we gave that sum's delta function a Gaussian's standard deviation of 0.37 meV, which is four spacings of the lower half of the modes. The modes have Bose–Einstein statistics, and the structure is frozen at every temperature. Anharmonicity, the long free paths of sound waves, any electrons' heat and a film's interfaces are left out.", "known_error": "It usually reads low, and it failed its check on changes. For about 35 chalcogenide glasses and films at room temperature, it gave a median of about 0.75 of the measured value, and 0.6 to 1.15 for eight in ten. Most bulk selenides read about 0.7, as did Ge₂Sb₂Te₅, the best-measured film, while one laboratory's films and two Te-rich glasses mostly read high. It followed the changes among bulk Ge–Ga–Se glasses, but among like tellurides it did worse than assuming none. Other temperatures are unchecked, and many such glasses soften or crystallise below 600 K.", "cautions": ["Some of these results are doubtful; see the notes after them."], "at_300_k_w_per_m_k": 0.132, "along_x_y_and_z_at_300_k_w_per_m_k": [0.133, 0.138, 0.125], "by_temperature_w_per_m_k": {"100 K": 0.123, "150 K": 0.128, "200 K": 0.13, "250 K": 0.131, "300 K": 0.132, "400 K": 0.133, "500 K": 0.133, "600 K": 0.133}, "notes_on_the_results": {"cautions": ["In this cell, some interpolated modes away from Γ are imaginary, and are left out."]}}, "run_times": ["r²SCAN+rVV10 relaxation, perturbation theory and Allen–Feldman sums in our DFT code (100 atoms): 914 s on 16 vCPUs (AMD EPYC)."]}